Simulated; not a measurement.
{"formula": "Zn2V2O7", "space_group": "C2/m", "property": "large polarons", "method": {"name": "r²SCAN, by Fröhlich's model and Feynman's solution of it, from the band masses, the Born charges and the vibrations at Γ", "program": "dft", "known_error": "In our tests on six simple semiconductors and halides, the electrons' coupling lay within 20% of the value that follows from measurements in five (listed by Devreese, arXiv:cond-mat/0004497) and was half of it in CuCl (whose measured phonon we took from memory), and holes, edges of d or f bands and compounds of Pb, Bi or Po weren't tested."}, "notes": ["Masses are in electron masses, at the polar phonons' energy from each band edge, and α is the Fröhlich coupling. The model leaves out short-range forces, which can trap a carrier whatever its α.", "Here k is in the reciprocal vectors of the cell that is given.", "The remaining notes are on the crystal's structure and ground state.", "In our tests on thirteen oxides of pentavalent V, the gap in r²SCAN was from 13% narrower than the measured one to 30% wider, and more often wider."], "values": {"electron_frohlich_coupling": 4.48, "electron_polaron_binding_meV": 213, "electron_polaron_mass_m_e": 5.4, "hole_frohlich_coupling": null, "hole_polaron_binding_meV": null, "hole_polaron_mass_m_e": null, "mean_longitudinal_polar_phonon_meV": 45}, "structure": {"cell": {"a": 6.577, "b": 8.435, "c": 4.98, "beta": 105.4}, "sites": [["Zn", "4g", 0, 0.3146, 0], ["V", "4i", 0.2352, 0, 0.4004], ["O", "2c", 0, 0, 0.5], ["O", "4i", 0.4223, 0, 0.7234], ["O", "8j", 0.2223, 0.1672, 0.2091]], "relaxed_in": "r²SCAN", "starting_structure": "a calculated one from the Materials Project"}, "ground_state": {"method": "r²SCAN", "program": "dft", "energy_above_hull_meV_per_atom": 23, "magnetic_order": "none"}, "notes_on_the_results": {"notes": ["ε∞ is 4.85 and ε₀ is 41.5, and 1/ε∞ − 1/ε₀, as a mean over directions, is 0.180. The longitudinal polar modes that screen most lie between 9 and 122 meV. One mean stands for them only roughly.", "Electrons, at the zone-boundary point k = (0, 1, 0): the conductivity mass is 1.5, and α uses ⟨√m⟩² = 1.6. Summed over the polar modes, α is 4.48, and with a mean phonon of 45 meV the length √(ħ/2mω) is 7.2 Å. The polaron is bound by 213 meV, and its mass is 5.4. By direction and band, the masses run from about 0.97 to 3.0 or more, so one mass stands for them only roughly.", "Holes, at the zone-boundary point k = (0, 0, 0.5): the conductivity mass is 2.3, and α uses ⟨√m⟩² = 2.5. Summed over the polar modes, α is 5.50, and with a mean phonon of 46 meV the length √(ħ/2mω) is 5.8 Å. The polaron is bound by 273 meV, and its mass is 19. With the band's anisotropy, the coupling is taken to add to the polaron's mass as α = 6.26 would in a round band. By direction and band, the masses run from about 1.2 to 4.4 or more, so one mass stands for them only roughly. The polaron's mass is unsure, since at so strong a coupling it rises steeply with any error in α, and the carrier may trap itself. None of these numbers for the holes counts as a value, since in r²SCAN another valley, or a flat stretch of the band, lies within 0.05 eV of their edge, and the model leaves that out.", "The remaining notes are on the crystal's structure and ground state.", "The crystal lies 23 meV per atom above another structure of this formula, one from the Materials Project in space group C2/c."]}, "run_times": {"this_property": ["r²SCAN DFPT Γ-point phonons, permittivity and Born charges with their ground state (11 atoms, 128 k-points, 128-point k-mesh for the field's response in a reduced basis): 7.9 min on 16 vCPUs (Intel Xeon).", "r²SCAN single point with band energies, 7 runs (11 atoms, 80 k-points): from 12 s (bands at 30 k-points) to 28 s (bands at 105 k-points) on 4 vCPUs (Intel Xeon), summing to 2.1 min.", "Together these used 2.3 vCPU-hours."]}}